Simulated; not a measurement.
{"formula": "Rb4Au3Cd", "space_group": "Pmm2", "property": "optical response and colour of a metal", "method": {"name": "r²SCAN", "program": "dft", "known_error": "In our tests on 21 metals, its reflectance near 633 nm missed the measured one by 4 percentage points in the median, but by 19 to 28 in copper, TiN and AuAl₂, and in an earlier test by 38 in VN."}, "notes": ["The spectrum is that of independent particles, without local fields or spin–orbit coupling. The free electrons' damping isn't calculated, but taken as 0.1 eV. The transitions between bands are smeared by 0.1 eV, and their lifetimes, which would smooth peaks and dips, are left out.", "A reflectance is a flat surface's at normal incidence, and the colour is that of its mirror reflection in daylight. They and ε are means over polarisations. The film is free-standing and has that mean ε, and the sunlight is AM1.5G. The sphere is far smaller than the wavelength, and a value for a range is a mean over photon energy.", "r²SCAN puts the filled d bands of Au too high, so any transitions from them begin too low, in a true metal by some tenths of an eV.", "The lowest plasmon is taken as the first energy at which ε₁ rises through zero with an ε₂ under 2, or under 5 if that zero is sharp. The strongest peak of energy loss can lie far higher."], "structure": {"cell": {"a": 4.872, "b": 4.937, "c": 12.728}, "sites": [["Rb", "1a", 0, 0, 0], ["Rb", "1b", 0, 0.5, 0.4832], ["Rb", "1c", 0.5, 0, 0.6875], ["Rb", "1d", 0.5, 0.5, 0.22], ["Au", "1a", 0, 0, 0.2856], ["Au", "1b", 0, 0.5, 0.7894], ["Au", "1c", 0.5, 0, 0.4114], ["Cd", "1d", 0.5, 0.5, 0.8968]], "relaxed_in": "r²SCAN", "starting_structure": "a calculated one from the Alexandria database"}, "values": {"unscreened_plasma_energy_of_free_electrons_eV": 2.53, "least_unscreened_plasma_energy_over_polarisations_eV": 1.07, "polarisation_of_plasmon_and_onset": "along a", "lowest_plasmon_eV": 5.65, "interband_onset_eV": null, "reflectance_percent": {"450 nm": 32, "550 nm": 31, "633 nm": 27, "650 nm": 27}, "permittivity_at_633_nm": {"ε1": 3.8, "ε2": 7.2}, "interband_ε2": {"0.5 eV": 4.1, "0.75 eV": 4.2, "1 eV": 1.8, "1.25 eV": 2.7, "1.5 eV": 4.3, "2 eV": 6.7, "3 eV": 5.0, "5 eV": 3.0}, "colour_CIELAB": {"L*": 62, "a*": -5, "b*": -3, "C*": 6}, "sunlight_absorbed_by_an_opaque_piece_percent": 68, "daylight_through_a_10_nm_film_percent": 50, "width_of_hyperbolic_range_eV": 0.24, "absorption_of_a_small_sphere_in_water_um2_per_um3": {"400 to 700 nm": 16, "700 to 1350 nm": 8.0}, "mean_interband_ε2_from_800_to_2500_nm": 3.5}, "ground_state": {"method": "r²SCAN", "program": "dft", "energy_above_hull_meV_per_atom": 7, "magnetic_order": "none"}, "notes_on_the_results": {"notes": ["The free electrons' plasma energy is 2.53 eV (3.3 along a, 2.7 along b and 1.1 along c). The plasmon is given for light polarised along a, where the crystal conducts best. That polarisation's ε₁ first rises through zero at 0.98 eV, but with an ε₂ of 3.1 that is too damped to count as a plasmon. With such a loss a zero counts only if its width is under a fifth of its energy, and this one's width is 0.22 eV, which depends on the assumed damping. The lowest zero that is sharp, or has little loss, is the plasmon at 5.65 eV. By axis, the lowest plasmons are: 5.65 eV (a zero at 0.98 eV is too damped) along a, 1.11 eV along b and 6.76 eV (a zero at 0.26 eV is too damped) along c.", "Up to 8 eV, the mean ε₂ of the transitions between bands has 5 peaks, of which the lowest in energy and the most prominent are 6.2 at 0.6 eV, 8.2 at 1.8 eV, 8.1 at 2.5 eV and 6.0 at 3.6 eV. For light polarised along a, the ε₂ of the transitions between bands is already over 1 at 0.3 eV, the lowest energy that is looked at, so no onset is given. A clear window, in which it stays under 1 just above the plasmon, is looked for only where the plasmon lies under 5 eV.", "At 633 nm, by axis, ε is 3.9 + 16i along a, 4.0 + 1.2i along b and 3.5 + 4.4i along c. Depending on the polarisation, it reflects 47% along a, 12% along b and 22% along c, a contrast of 34 points by the unrounded values.", "Between 0.5 and 5 eV, a small sphere of it in water absorbs with its most prominent peak at 0.90 eV, where its cross-section for each volume is 38 μm² per μm³ and ε is −3.5 + 1.2i for the polarisation that absorbs most. By 5 eV that cross-section has risen further, to 56. The sphere's plasmon needs ε₁ near −3.5 and a small ε₂.", "From 0.3 eV, the lowest energy that is looked at, to 0.54 eV the crystal is hyperbolic: ε₁ is negative for one polarisation and positive for another, and in both larger in size than ε₂. The loss matters least at 0.40 eV, where ε is −55 + 18i along a, −36 + 11i along b and 12 + 3.6i along c. Its upper end is set by the positive ε₁, and just beyond it ε is 14 + 15i along c."]}, "run_times": {"this_property": ["r²SCAN single point with independent-particle optics (8 atoms, 196 k-points, 98-point k-mesh for the optics, 139 bands, k·p interpolation between the k-points): 4.1 min on 4 vCPUs (Intel Xeon)."]}}